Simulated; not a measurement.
{"formula": "Mg2TaN3", "space_group": "C2/m", "property": "point defect", "of": {"defect": "Li on Mg's site", "site": ["Mg", "2d", 0, 0.5, 0.5]}, "method": {"name": "r²SCAN supercell at one k-point, searched from several starting structures in PBEsol, corrected for its size, and set against HSE06's band edges", "program": "VASP 6.6.1, with our DFT code for the band edges and the permittivity, and pydefect 0.10.1 for the correction", "known_error": "Twenty-four acceptors' levels were 0.26 eV from measured ones on average, and mostly too deep; formation energies were 0.5 eV off for Schottky and Frenkel pairs, nearly all in halides, and a like calculation of neutral oxygen vacancies was 0.8 eV off."}, "notes": ["Only the nearest neighbours are listed, so longer bonds may be left out.", "The remaining notes are on the crystal's structure and ground state.", "The gap in r²SCAN is typically 20 to 30% too narrow, by our tests."], "caution": "Some of these results are doubtful; see the notes after them.", "structure": {"cell": {"a": 5.35, "b": 9.251, "c": 5.351, "beta": 109.64}, "sites": [["Mg", "2a", 0, 0, 0], ["Mg", "2d", 0, 0.5, 0.5], ["Mg", "4g", 0, 0.3372, 0], ["Ta", "4h", 0, 0.168, 0.5], ["N", "4i", 0.2308, 0, 0.7377], ["N", "8j", 0.2479, 0.1743, 0.2672]], "relaxed_in": "r²SCAN", "starting_structure": "a guess, made by putting other elements into another crystal's structure, and relaxing or resizing it with learned potentials"}, "values": {"host_band_gap_eV": 2.13, "stable_charges": [0, -1], "transition_levels": [{"charges": "0/-1", "above_valence_band_eV": 0.0, "below_conduction_band_eV": 2.13, "kind": "shallow acceptor"}], "formation_energy_with_fermi_level_at_valence_band_top_eV": {"0": 1.84, "-1": 1.85}, "formation_energy_with_fermi_level_in_mid_gap_eV": 0.78, "growth_for_these_energies": {"favours_the_defect": "most", "chemical_potentials_from_elements_at_0_K_eV": {"Li": -0.76, "Mg": -1.28}, "in_equilibrium_with": ["N₂ gas at 1000 K and 1 bar", "solid Li₄TaN₃ from the Materials Project", "solid LiTaN₂ from the Materials Project"]}}, "ground_state": {"method": "r²SCAN", "program": "our DFT code", "energy_above_hull_meV_per_atom": 0, "magnetic_order": "none"}, "notes_on_the_results": {"notes": ["Charges from +1 to −1 were calculated, in a supercell of 96 atoms whose images lie 10.7 Å apart. There, at one mean-value k-point, away from Γ, VASP relaxed eleven defect structures with PBEsol, and then, with r²SCAN, the best at each charge that the defect held. A relaxation stops, often at its first step in the second functional, once it is predicted to gain under 4 meV more in the first or 8 meV in the second, and that gain is counted. One that runs out of steps may have up to 50 meV left. The size correction (after Kumagai and Oba) uses a static permittivity of 22 to 81 by axis. Of three sites it is on the one that is lowest at a charge of −1, by 0.09 and 0.11 eV in PBEsol. Its other charges were started only there, and on another site its levels may differ.", "Aligned by the mean electrostatic potential, HSE06's valence-band top lies 0.52 eV below r²SCAN's, and its conduction-band bottom 0.08 eV above r²SCAN's, whose gap is 1.54 eV with the supercell's settings. These values leave out spin–orbit coupling, which narrows the ground state's gap by 0.03 eV. Unless it is said below, a deep level stays put while those edges move, so its depth changes by that edge's shift.", "The level (0/−1) is shallow: no deeper state of its hole was found by a search that began in PBEsol, and a hydrogen-like model with a calculated band mass of 0.66 free-electron masses binds it by under 0.01 eV.", "At a charge of −1, it has 6 N at 2.22 to 2.26 Å, where Mg had 6 N at 2.21 Å.", "With the Fermi level at the valence-band top, the formation energy is 3.12 eV at a charge of +1. By these runs that charge is never stable, and in a larger cell the defect may not keep it.", "N₂ is taken as no richer than at 1000 K and 1 bar, and all else is at 0 K. With the Fermi level less than 0.28 eV below the conduction-band bottom its energy is below zero, so it would form until it had pushed the Fermi level back."]}, "run_times": {"this_property": ["Our DFT code, r²SCAN single point (12 atoms, 84 k-points): 6 s on 4 vCPUs (AMD EPYC).", "Our DFT code, HSE06 single point with band energies (12 atoms, 84 k-points, bands at 2 k-points): 51 s on 16 vCPUs (AMD EPYC).", "Our DFT code, r²SCAN single point with band energies (12 atoms, 180 k-points, bands at 4 k-points): 6 s on 4 vCPUs (AMD EPYC).", "Our DFT code, r²SCAN DFPT Γ-point phonons, permittivity and Born charges with their ground state (12 atoms, 5×5×5 k-mesh, further k-points of its own for the field's response): 26 s on 16 vCPUs (AMD EPYC).", "pydefect, finite-size charge corrections, 12 runs: 3 to 4 s each on 4 vCPUs (AMD EPYC), summing to 37 s.", "Its runs, timed or not, include those on the perfect crystal, and any on an element, but not those behind its hull of competing phases."]}}